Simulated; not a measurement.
{"formula": "Rb2NaCrCl6", "space_group": "Fm-3m", "property": "relaxed structure and formation energy", "method": {"name": "r²SCAN+U+rVV10 (U = 1 eV on Cr)", "program": "dft", "known_error": "On oxides and halides with a U in our tests, it missed measured formation enthalpies by 0.03 eV per atom and volumes by 2% on average. Its competing phases and elements may have used any of our builds. Put on one zero, their energies agreed within 0.13 meV per atom in nine of ten, but about one magnetic run in fifty ended in another state."}, "notes": ["A learned potential took the relaxation's first steps, and DFT finished it. No distortion of lower symmetry was looked for, except any that an order of spins or orbitals brings, so the crystal may be unstable against one.", "The hull is built from a list of measured and predicted phases of these elements, in the same method. Most of those were relaxed by a learned potential and then loosely by DFT, which in a few left the potential's cell as it was.", "The energies of the metals with a U, and of O₂, F₂ and Cl₂, each have a shift that is fitted to measured formation enthalpies.", "The formation energy is relative to bcc Rb, bcc Na, Cr's fitted energy and Cl₂'s fitted energy.", "Our list of phases has no other structure of this formula, so none was compared.", "The relaxed crystal is itself among the listed phases, one from the Materials Project.", "Its gap is called direct or indirect in the zone of the magnetic cell, which is twice as large as the crystal's primitive cell and folds its bands.", "In our tests on five chlorides and bromides, the gap in r²SCAN with a U was up to 1.5 eV too narrow.", "r²SCAN+U+rVV10 can choose the wrong magnetic order, or give one to a crystal that really has none."], "structure": {"cell": {"a": 10.052}, "sites": [["Rb", "8c", 0.25, 0.25, 0.25], ["Na", "4a", 0, 0, 0], ["Cr", "4b", 0.5, 0.5, 0.5], ["Cl", "24e", 0.266, 0, 0]], "relaxed_in": "r²SCAN+U+rVV10 (U = 1 eV on Cr)", "before_relaxation": {"source": "a calculated one from the Materials Project", "space_group": "Fm-3m", "cell": {"a": 10.297}, "sites": [["Rb", "8c", 0.25, 0.25, 0.25], ["Na", "4a", 0, 0, 0], ["Cr", "4b", 0.5, 0.5, 0.5], ["Cl", "24e", 0.2701, 0, 0]]}}, "values": {"formation_energy_eV_per_atom": -1.942, "energy_above_hull_meV_per_atom": 0, "band_gap_eV": 2.82, "gap_is_direct": false, "least_direct_gap_eV": 2.85, "density_g_per_cm3": 3.0, "volume_Å3_per_atom": 25.39, "magnetic_order": "antiferromagnetic", "kind_of_order_is_decided_in_this_method": true, "net_moment_μB_per_formula_unit": 0.0, "dimensions_of_bonding": 3, "is_polar": false, "nearest_neighbours_Å": {"Cr–Cl": 2.35, "Na–Cl": 2.67, "Rb–Cl": 3.56}, "neighbours": {"Rb": "12 Cl at 3.56 Å [RbCl₁₂ cuboctahedron]", "Na": "6 Cl at 2.67 Å [NaCl₆ octahedron]", "Cr": "6 Cl at 2.35 Å [CrCl₆ octahedron]", "Cl": "1 Cr at 2.35 Å, 1 Na at 2.67 Å and 4 Rb at 3.56 Å"}, "lowest_mixture_of_other_formulas": [{"formula": "Rb3Cr2Cl9", "space_group": "P6_3/mmc", "share_of_atoms": 0.7, "formation_energy_eV_per_atom": -1.846, "structure_is_by_analogy": true}, {"formula": "NaCl", "space_group": "Fm-3m", "share_of_atoms": 0.2, "formation_energy_eV_per_atom": -2.091, "structure_is_from": "the Materials Project"}, {"formula": "RbCl", "space_group": "Pm-3m", "share_of_atoms": 0.1, "formation_energy_eV_per_atom": -2.226, "structure_is_from": "the Materials Project"}], "energy_above_that_mixture_meV_per_atom": -9}, "notes_on_the_results": {"notes": ["Through its 6 Cl, Na shares corners with 6 Cr. Through its 6 Cl, Cr shares corners with 6 Na. That count leaves out Rb.", "The RbCl in the mixture lies 5 meV per atom below its usual form, which is in space group Fm-3m (COD 9009736).", "The spins lie 7.1 Å or more apart and hardly couple, so they would be paramagnetic at all but the lowest temperatures.", "Occupations of the d shells' natural orbitals, out of 1 for each spin, with U = 1 eV on Cr: Cr, majority 0.99 × 3, 0.36 × 2 and minority 0.25 × 2, 0.09 × 2, 0.08."]}, "run_times": {"relaxation_and_ground_state": ["r²SCAN+U+rVV10 single point, 5 runs (spin-polarised): from 8 s (10 atoms, 4×4×4 k-mesh, light settings) to 17 s (20 atoms, 32 k-points, light settings) on 4 vCPUs (AMD EPYC), summing to 63 s.", "r²SCAN+U+rVV10 single point (20 atoms, 108 k-points, spin-polarised): 16 s on 16 vCPUs (AMD EPYC).", "r²SCAN+U+rVV10 relaxation (10 atoms, 4×4×4 k-mesh, spin-polarised, 5 steps): 9 s on 16 vCPUs (Intel Xeon).", "r²SCAN+U+rVV10 single point (10 atoms, 4×4×4 k-mesh, light settings): 9 s on 4 vCPUs (AMD EPYC).", "r²SCAN+U+rVV10 single point with band energies, 2 runs (20 atoms, 108 k-points, spin-polarised): 11 s (bands at 13 k-points) and 15 s (bands at 29 k-points) on 16 vCPUs (AMD EPYC).", "Together these used 18 vCPU-minutes."]}}